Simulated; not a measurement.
{"formula": "Ca2MnO4", "space_group": "I4_1/acd", "property": "phonon spectrum", "method": {"name": "harmonic phonons by finite displacements in r²SCAN+U", "program": "The DFT code for the forces and phonopy 4.13 for the interpolation, with our own scripts for the force constants and sums", "known_error": "In our tests of r²SCAN on magnetic insulators, mostly with a U, the highest optical frequency at Γ, without any longitudinal shift, was typically 1% from the measured one and at worst 35% (17 crystals), and the entropy, which lacks the spins' part, up to 22% too low (4)."}, "notes": ["The force constants are from frozen waves at 4 distinct wavevectors, on a superlattice that is at least 10 Å across.", "The LO–TO splitting is from Born charges and ε∞ found by perturbation theory with PBEsol+U, on the crystal as relaxed in PBEsol+U, with a U of 3.9 eV on Mn, so the longitudinal modes and the highest frequency are less sure than the rest.", "The sums over the modes are given whether or not the crystal survives to each temperature, and leave out anharmonicity, thermal expansion and the spins' part.", "An instability between the calculated wavevectors could be missed, as could a weak one to a uniform strain.", "The Debye temperature is that of a Debye spectrum with the same mean frequency, and can lie far from the usual one, which rests on the sound waves.", "The dispersion's lines are in the reciprocal axes of the conventional cell, and run from Γ up to the wave that doubles the primitive cell. A point with * is interpolated, which is least sure for the lowest branches, and can make a real mode imaginary. At ζ = 0 the longitudinal modes have their shift for that direction.", "Wavevectors q are in the reciprocal axes of the conventional cell.", "The remaining notes are on the crystal's structure and ground state.", "In our tests on oxides, the gap in r²SCAN with a U missed measured ones by 0.5 eV on average, and was about as often too wide as too narrow.", "r²SCAN+U can choose the wrong magnetic order, or give one to a crystal that really has none."], "values": {"has_imaginary_modes": false, "highest_frequency_cm-1": 842, "optical_frequencies_at_gamma_cm-1": [73, 73, 90, 90, 100, 100, 131, 131, 141, 141, 148, 148, 158, 158, 191, 196, 197, 197, 201, 201, 208, 208, 214, 244, 244, 247, 247, 252, 252, 259, 259, 283, 284, 284, 288, 288, 288, 288, 296, 306, 314, 314, 327, 327, 328, 328, 345, 381, 381, 382, 382, 384, 385, 412, 434, 434, 435, 435, 470, 470, 482, 482, 482, 482, 483, 507, 510, 510, 510, 510, 579, 617, 617, 617, 617, 625, 645, 694, 694, 838, 838], "frequencies_at_zone_boundary_cm-1": {"q = (0, 0, 1)": [44, 44, 58, 58, 77, 77, 106, 106, 109, 109, 131, 131, 140, 140, 150, 150, 161, 161, 196, 196, 200, 200, 206, 206, 218, 218, 234, 234, 252, 252, 266, 266, 269, 269, 272, 272, 289, 289, 289, 289, 293, 293, 318, 318, 320, 320, 325, 325, 331, 331, 379, 379, 384, 384, 385, 385, 429, 429, 440, 440, 479, 479, 485, 485, 486, 486, 487, 487, 487, 487, 518, 518, 596, 596, 617, 617, 617, 617, 671, 671, 694, 694, 838, 838], "q = (1/2, 0, 1/2)": [109, 109, 116, 116, 122, 122, 132, 132, 140, 140, 152, 152, 154, 154, 162, 162, 170, 170, 180, 180, 204, 204, 212, 212, 226, 226, 239, 239, 250, 250, 253, 253, 257, 257, 275, 275, 289, 289, 309, 309, 319, 319, 327, 327, 333, 333, 338, 338, 383, 383, 384, 384, 407, 407, 411, 411, 423, 423, 427, 427, 438, 438, 465, 465, 469, 469, 482, 482, 509, 509, 526, 526, 550, 550, 556, 556, 675, 675, 675, 675, 826, 826, 830, 830], "q = (1/2, 1/2, 0)": [114, 114, 117, 117, 132, 132, 141, 141, 142, 142, 151, 151, 162, 162, 175, 175, 186, 186, 187, 187, 200, 200, 201, 201, 228, 228, 243, 243, 244, 244, 284, 284, 285, 285, 286, 286, 292, 292, 308, 308, 326, 326, 340, 340, 346, 346, 346, 346, 368, 368, 374, 374, 385, 385, 385, 385, 417, 417, 423, 423, 452, 452, 464, 464, 494, 494, 506, 506, 528, 528, 532, 532, 553, 553, 554, 554, 598, 598, 598, 598, 804, 804, 804, 804]}, "dispersion_cm-1": {"(ζ, 0, 0)": {"ζ = 0": [0, 0, 0, 73, 73, 90, 90, 100, 100, 131, 133, 141, 141, 148, 158, 158, 165, 191, 196, 197, 201, 201, 208, 208, 214, 222, 244, 245, 247, 247, 252, 252, 259, 259, 283, 284, 284, 288, 288, 288, 288, 296, 306, 314, 320, 327, 327, 327, 328, 345, 381, 382, 382, 384, 385, 412, 434, 434, 435, 435, 470, 470, 472, 482, 482, 482, 483, 486, 507, 510, 510, 510, 510, 579, 617, 617, 617, 625, 645, 694, 694, 774, 838, 838], "ζ = 1/2*": [107, 112, 113, 115, 122, 125, 132, 133, 140, 145, 147, 153, 153, 154, 160, 166, 167, 173, 174, 190, 195, 207, 211, 216, 224, 228, 235, 242, 246, 247, 251, 256, 256, 263, 274, 280, 280, 300, 305, 306, 314, 317, 326, 332, 333, 335, 338, 341, 383, 384, 384, 384, 406, 409, 409, 412, 422, 425, 426, 428, 428, 455, 455, 467, 468, 474, 474, 488, 500, 519, 520, 529, 549, 553, 553, 558, 675, 675, 675, 675, 825, 828, 828, 831], "ζ = 1": [44, 44, 58, 58, 77, 77, 106, 106, 109, 109, 131, 131, 140, 140, 150, 150, 161, 161, 196, 196, 200, 200, 206, 206, 218, 218, 234, 234, 252, 252, 266, 266, 269, 269, 272, 272, 289, 289, 289, 289, 293, 293, 318, 318, 320, 320, 325, 325, 331, 331, 379, 379, 384, 384, 385, 385, 429, 429, 440, 440, 479, 479, 485, 485, 486, 486, 487, 487, 487, 487, 518, 518, 596, 596, 617, 617, 617, 617, 671, 671, 694, 694, 838, 838]}, "(ζ, ζ, 0)": {"ζ = 0": [0, 0, 0, 73, 73, 90, 90, 100, 100, 131, 133, 141, 141, 148, 158, 158, 165, 191, 196, 197, 201, 201, 208, 208, 214, 222, 244, 245, 247, 247, 252, 252, 259, 259, 283, 284, 284, 288, 288, 288, 288, 296, 306, 314, 320, 327, 327, 327, 328, 345, 381, 382, 382, 384, 385, 412, 434, 434, 435, 435, 470, 470, 472, 482, 482, 482, 483, 486, 507, 510, 510, 510, 510, 579, 617, 617, 617, 625, 645, 694, 694, 774, 838, 838], "ζ = 1/4*": [93, 100, 100, 107, 119, 122, 122, 138, 138, 141, 143, 150, 151, 160, 163, 163, 169, 176, 179, 191, 191, 200, 224, 224, 228, 230, 231, 242, 251, 252, 255, 259, 268, 269, 271, 276, 286, 291, 300, 303, 316, 319, 325, 326, 327, 331, 334, 339, 351, 355, 382, 384, 395, 401, 414, 414, 425, 431, 431, 437, 439, 451, 452, 453, 475, 484, 486, 491, 506, 521, 521, 534, 540, 550, 560, 582, 615, 615, 676, 676, 790, 816, 831, 831], "ζ = 1/2": [114, 114, 117, 117, 132, 132, 141, 141, 142, 142, 151, 151, 162, 162, 175, 175, 186, 186, 187, 187, 200, 200, 201, 201, 228, 228, 243, 243, 244, 244, 284, 284, 285, 285, 286, 286, 292, 292, 308, 308, 326, 326, 340, 340, 346, 346, 346, 346, 368, 368, 374, 374, 385, 385, 385, 385, 417, 417, 423, 423, 452, 452, 464, 464, 494, 494, 506, 506, 528, 528, 532, 532, 553, 553, 554, 554, 598, 598, 598, 598, 804, 804, 804, 804]}, "(0, 0, ζ)": {"ζ = 0": [0, 0, 0, 73, 73, 90, 90, 100, 100, 131, 131, 141, 141, 148, 148, 158, 158, 191, 196, 197, 197, 201, 201, 208, 208, 214, 244, 244, 247, 247, 252, 252, 259, 259, 283, 284, 284, 288, 288, 288, 288, 306, 310, 314, 314, 327, 327, 327, 328, 345, 381, 381, 382, 382, 384, 385, 434, 434, 435, 435, 470, 470, 482, 482, 482, 482, 483, 488, 510, 510, 510, 510, 579, 617, 617, 617, 617, 625, 645, 662, 694, 694, 838, 838], "ζ = 1/2*": [29, 29, 56, 63, 63, 89, 89, 101, 101, 132, 132, 140, 140, 149, 149, 156, 160, 160, 197, 197, 204, 204, 204, 204, 214, 215, 238, 238, 251, 251, 259, 259, 262, 262, 280, 280, 284, 288, 288, 288, 288, 305, 315, 316, 316, 324, 324, 326, 326, 342, 379, 379, 384, 384, 384, 384, 431, 431, 438, 438, 475, 475, 480, 480, 484, 484, 484, 488, 500, 500, 516, 516, 584, 611, 617, 617, 617, 617, 661, 667, 694, 694, 838, 838], "ζ = 1": [44, 44, 58, 58, 77, 77, 106, 106, 109, 109, 131, 131, 140, 140, 150, 150, 161, 161, 196, 196, 200, 200, 206, 206, 218, 218, 234, 234, 252, 252, 266, 266, 269, 269, 272, 272, 289, 289, 289, 289, 293, 293, 318, 318, 320, 320, 325, 325, 331, 331, 379, 379, 384, 384, 385, 385, 429, 429, 440, 440, 479, 479, 485, 485, 486, 486, 487, 487, 487, 487, 518, 518, 596, 596, 617, 617, 617, 617, 671, 671, 694, 694, 838, 838]}}, "density_of_states": {"bin_width_cm-1": 50, "percent_of_modes": [0, 2, 12, 11, 10, 11, 12, 6, 9, 8, 7, 3, 3, 2, 0, 1, 4]}, "mean_frequency_cm-1": 348, "mean_frequency_by_element_cm-1": {"Ca": 211, "Mn": 350, "O": 416}, "debye_temperature_of_the_mean_frequency_K": 667, "widest_gap_cm-1": 0, "zero_point_energy_meV_per_atom": 64.6, "vibrational_free_energy_meV_per_atom": {"50 K": 65, "100 K": 63, "200 K": 55, "298 K": 39, "600 K": -45, "1000 K": -214}, "vibrational_entropy_J_per_K_mol_atoms": {"50 K": 0.8, "100 K": 3.9, "200 K": 11.9, "298 K": 18.9, "600 K": 34.0, "1000 K": 46.2}, "isochoric_heat_capacity_J_per_K_mol_atoms": {"50 K": 2.2, "100 K": 7.6, "200 K": 15.5, "298 K": 19.4, "600 K": 23.3, "1000 K": 24.3}, "isochoric_specific_heat_at_298_K_J_per_g_K": 0.683, "mean_on_site_force_constant_N_per_m": {"Ca": 125, "Mn": 468, "O": 195}, "rms_displacement_along_one_axis_at_298_K_Å": {"Ca": 0.084, "Mn": 0.053, "O": 0.084}, "rms_displacement_along_one_axis_at_0_K_Å": {"Ca": 0.049, "Mn": 0.034, "O": 0.057}, "rms_displacement_by_axis_at_298_K_Å": {"Ca": {"c": 0.067, "perpendicular to c": 0.092}, "Mn": {"c": 0.058, "perpendicular to c": 0.05}, "O": {"c": 0.083, "perpendicular to c": 0.084}}}, "structure": {"origin_choice": 2, "cell": {"a": 5.169, "c": 24.134}, "sites": [["Ca", "16d", 0, 0.25, 0.0507], ["Mn", "8a", 0, 0.25, 0.375], ["O", "16d", 0, 0.25, 0.2945], ["O", "16f", 0.2053, 0.4553, 0.125]], "relaxed_in": "r²SCAN+U (U = 1.7 eV on Mn)", "starting_structure": "a calculated one from the Materials Project"}, "ground_state": {"method": "r²SCAN+U", "program": "dft", "energy_above_hull_meV_per_atom": 0, "magnetic_order": "antiferromagnetic"}, "notes_on_the_results": {"notes": ["The optical frequencies at Γ are without the shift of the longitudinal modes, which takes none above the highest.", "The zone's boundary is listed only where a wave doubles the cell. The softest mode there has 45% of its kinetic energy on Ca, 43% on O and 12% on Mn, and moves the atoms mostly perpendicular to c. O moves furthest.", "The spectrum has no gap wider than 6 cm⁻¹.", "The forces are those of its calculated antiferromagnetic order at 0 K."]}, "run_times": {"this_property": ["r²SCAN+U single point, 54 runs (spin-polarised): from 22 s (28 atoms, 72 k-points) to 2.5 min (56 atoms, 36 k-points) on 16 vCPUs, summing to 72 min.", "PBEsol+U single point (28 atoms, 49 k-points, spin-polarised): 21 s on 4 vCPUs (AMD EPYC).", "PBEsol+U single point (28 atoms, 147 k-points, spin-polarised): 11 s on 16 vCPUs (AMD EPYC).", "PBEsol+U relaxation (28 atoms, 49 k-points, spin-polarised, 6 steps): 17 s on 16 vCPUs (AMD EPYC).", "PBEsol+U single point with band energies, 2 runs (28 atoms, 147 k-points, spin-polarised): 25 s (bands at 32 k-points) and 26 s (bands at 66 k-points) on 16 vCPUs (AMD EPYC).", "PBEsol+U DFPT permittivity and Born charges with their ground state (28 atoms, 72 k-points, 256-point k-mesh for the field's response in a reduced basis, spin-polarised): 9.2 min on 32 vCPUs (AMD EPYC).", "phonopy, phonon spectrum and thermal properties from given force constants (28 atoms): 20 s on 4 vCPUs (AMD EPYC).", "phonopy, phonon density of states from given force constants (28 atoms): 9 s on 4 vCPUs (AMD EPYC).", "phonopy, phonon dispersion from given force constants (28 atoms): 2 s on 4 vCPUs (AMD EPYC).", "Together these used 25 vCPU-hours."]}}